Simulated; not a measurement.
{"series": "Responses to fields and strains: Fluorite oxides with 1 Ba on cation sites and 1 anion vacancy, in a cell of 32 formula units, as a (111) film at 0% strain", "what_changes": "the host", "about": "These values are gathered from the members' own records, and the series may have further members that aren't given here. A pair of members is compared in the methods that have both. The methods disagree on it if two put it in opposite orders, each by more than any stated margin, and it's otherwise too close to tell if one is within that margin. Signs are counted likewise. A percentage is null where the mean size is within the margin. Agreement between methods doesn't show that they're right.", "quantities": [{"quantity": "the polar phase's static permittivity normal to the film", "methods_and_checks": ["DFT, for one domain at 0 K, from structures that the learned potential PET-MAD proposed. Each functional has its own relaxations. Against measurements, the static permittivity of stress-free cells in r²SCAN+rVV10 had errors of −31 to +145% (8 values) in HfO2 and its alloys and −11 to +27% (6 values) in ZrO2 and its alloys."], "members": [{"member": "Hf0.5Zr0.5O2", "r²SCAN+rVV10": 23.3, "r²SCAN": 24.1, "PBEsol": 24.7, "LDA": 23.1}, {"member": "HfO2", "r²SCAN+rVV10": 21.4, "r²SCAN": 22.2, "PBEsol": 22.8, "LDA": 21.5}, {"member": "ZrO2", "r²SCAN": 26.4, "PBEsol": 26.9, "LDA": 25.0}]}, {"quantity": "the polar phase's e33, in C/m²", "methods_and_checks": ["DFT, for one domain at 0 K, from structures that the learned potential PET-MAD proposed. Each functional has its own relaxations. Signs are for an axis along the polarisation, as counted from the fluorite structure. This quantity wasn't checked against measurements in HfO2 or ZrO2."], "members": [{"member": "Hf0.5Zr0.5O2", "r²SCAN+rVV10": -1.55, "r²SCAN": -1.37, "PBEsol": -1.46, "LDA": -1.69}, {"member": "HfO2", "r²SCAN+rVV10": -1.44, "r²SCAN": -1.31, "PBEsol": -1.37, "LDA": -1.55}, {"member": "ZrO2", "r²SCAN+rVV10": -1.65, "r²SCAN": -1.44, "PBEsol": -1.56, "LDA": -1.86}], "agreement": {"margin": 0.015, "all methods": {"on_each_member's_sign": {"agree": 3, "disagree": 0}, "on_each_pair's_order": {"agree": 3, "disagree": 0}}, "r²SCAN against r²SCAN+rVV10": {"on_each_member's_sign": {"agree": 3, "disagree": 0}, "on_each_pair's_order": {"agree": 3, "disagree": 0}, "mean_difference": 0.173, "mean_absolute_difference_as_percent_of_the_mean_size": 11.2, "mean_absolute_difference_in_changes_between_members_as_percent_of_their_mean_size": 38.1}, "PBEsol against r²SCAN+rVV10": {"on_each_member's_sign": {"agree": 3, "disagree": 0}, "on_each_pair's_order": {"agree": 3, "disagree": 0}, "mean_difference": 0.0833, "mean_absolute_difference_as_percent_of_the_mean_size": 5.4, "mean_absolute_difference_in_changes_between_members_as_percent_of_their_mean_size": 9.5}, "LDA against r²SCAN+rVV10": {"on_each_member's_sign": {"agree": 3, "disagree": 0}, "on_each_pair's_order": {"agree": 3, "disagree": 0}, "mean_difference": -0.153, "mean_absolute_difference_as_percent_of_the_mean_size": 9.9, "mean_absolute_difference_in_changes_between_members_as_percent_of_their_mean_size": 47.6}}}, {"quantity": "the polar phase's d33 with its plane clamped, in pm/V", "methods_and_checks": ["DFT, for one domain at 0 K, from structures that the learned potential PET-MAD proposed. Each functional has its own relaxations. Signs are for an axis along the polarisation, as counted from the fluorite structure. This quantity wasn't checked against measurements in HfO2 or ZrO2."], "members": [{"member": "Hf0.5Zr0.5O2", "r²SCAN+rVV10": -2.66, "r²SCAN": -2.97, "PBEsol": -2.59, "LDA": -2.26}, {"member": "HfO2", "r²SCAN+rVV10": -2.27, "r²SCAN": -2.63, "PBEsol": -2.29, "LDA": -1.92}, {"member": "ZrO2", "r²SCAN+rVV10": -2.9, "r²SCAN": -3.17, "PBEsol": -2.79, "LDA": -2.46}], "agreement": {"margin": 0.05, "all methods": {"on_each_member's_sign": {"agree": 3, "disagree": 0}, "on_each_pair's_order": {"agree": 3, "disagree": 0}}, "r²SCAN against r²SCAN+rVV10": {"on_each_member's_sign": {"agree": 3, "disagree": 0}, "on_each_pair's_order": {"agree": 3, "disagree": 0}, "mean_difference": -0.313, "mean_absolute_difference_as_percent_of_the_mean_size": 12.0, "mean_absolute_difference_in_changes_between_members_as_percent_of_their_mean_size": 14.3}, "PBEsol against r²SCAN+rVV10": {"on_each_member's_sign": {"agree": 3, "disagree": 0}, "on_each_pair's_order": {"agree": 3, "disagree": 0}, "mean_difference": 0.0533, "mean_absolute_difference_as_percent_of_the_mean_size": 2.6, "mean_absolute_difference_in_changes_between_members_as_percent_of_their_mean_size": 20.6}, "LDA against r²SCAN+rVV10": {"on_each_member's_sign": {"agree": 3, "disagree": 0}, "on_each_pair's_order": {"agree": 3, "disagree": 0}, "mean_difference": 0.397, "mean_absolute_difference_as_percent_of_the_mean_size": 15.2, "mean_absolute_difference_in_changes_between_members_as_percent_of_their_mean_size": 14.3}}}, {"quantity": "the tetragonal phase's static permittivity normal to the film, with its fourfold axis at about 55° to the film's normal", "methods_and_checks": ["DFT, for one domain at 0 K, from structures that the learned potential PET-MAD proposed. Each functional has its own relaxations. Against measurements, the static permittivity of stress-free cells in r²SCAN+rVV10 had errors of −31 to +145% (8 values) in HfO2 and its alloys and −11 to +27% (6 values) in ZrO2 and its alloys."], "members": [{"member": "Hf0.5Zr0.5O2", "note": "In every method the tetragonal cell has distorted with the cell's own period, and only 41 to 52% of the Hf and Zr that could have eight bonds keep them. That can halve its permittivity.", "r²SCAN+rVV10": 31.5, "r²SCAN": 30.6, "PBEsol": 33.3, "LDA": 30.9}, {"member": "HfO2", "note": "In every method the tetragonal cell has distorted with the cell's own period, and only 48 to 52% of the Hf and Zr that could have eight bonds keep them. That can halve its permittivity.", "r²SCAN+rVV10": 28.4, "r²SCAN": 30.1, "PBEsol": 30.8, "LDA": 28.2}, {"member": "ZrO2", "note": "Its own record lists a doubt. The tetragonal phase's ions don't respond linearly to fields of ±1 MV/cm in r²SCAN+rVV10, so its linear values may hold only for much smaller ones.", "r²SCAN+rVV10": 52.5, "r²SCAN": 55.8, "PBEsol": 53.1, "LDA": 44.8}], "agreement": {"margin": 0.4, "all methods": {"on_each_member's_sign": {"agree": 3, "disagree": 0}, "on_each_pair's_order": {"agree": 3, "disagree": 0}}, "r²SCAN against r²SCAN+rVV10": {"on_each_member's_sign": {"agree": 3, "disagree": 0}, "on_each_pair's_order": {"agree": 3, "disagree": 0}, "mean_difference": 1.37, "mean_absolute_difference_as_percent_of_the_mean_size": 5.2, "mean_absolute_difference_in_changes_between_members_as_percent_of_their_mean_size": 17.4}, "PBEsol against r²SCAN+rVV10": {"on_each_member's_sign": {"agree": 3, "disagree": 0}, "on_each_pair's_order": {"agree": 3, "disagree": 0}, "mean_difference": 1.6, "mean_absolute_difference_as_percent_of_the_mean_size": 4.3, "mean_absolute_difference_in_changes_between_members_as_percent_of_their_mean_size": 7.5}, "LDA against r²SCAN+rVV10": {"on_each_member's_sign": {"agree": 3, "disagree": 0}, "on_each_pair's_order": {"agree": 3, "disagree": 0}, "mean_difference": -2.83, "mean_absolute_difference_as_percent_of_the_mean_size": 7.6, "mean_absolute_difference_in_changes_between_members_as_percent_of_their_mean_size": 31.1}}}, {"quantity": "the monoclinic phase's static permittivity normal to the film, with its long axis (when stress-free) at about 55° to the film's normal, its twofold axis at about 55° to the film's normal and the normal within its acute angle"}]}